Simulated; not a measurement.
{"material": "amorphous SiO₂/largely crystalline HfO₂ with an oxide layer of Yb", "family": "dipole layers between amorphous silica and largely crystalline hafnia", "design": {"dopant": "Yb", "codopant": null, "share": 50}, "added_cations_1e14_per_cm2": {"Yb": 7.26}, "method": "Learned potentials made this structure. NEP89 quenched the two films, and PET-MAD relaxed them, and then, with every mass set to 25 u, melted the middle of the stack at 5000 K, held it at 3200 K for 4.5 ps, cooled it to 1400 K in 9 ps and then to 100 K, and relaxed it. r²SCAN in VASP at 420 eV (PAW, Γ point, dipole correction) then relaxed it for up to 12 steps, towards 0.12 eV/Å. Atoms tagged 0 stayed where the potentials put them, and those tagged 2 moved as one body. A threshold shift is the vacuum step of a blank, which is the same stack with a layer of HfO₂, less this stack's. The learned potential is poor for open 4f shells, so it melted Lu in place of Yb, and only the DFT relaxation tells the two apart. There Yb is trivalent, with its 4f electrons held in the core, so their levels are left out of the gap. Our DFT code has no PAW file of Eu, Gd or Yb with 4f in the core, so VASP calculated these cells. The undoped ones are our DFT code's.", "check_against_measurements": "This method missed its check: for six elements, differences between mean shifts were 0.32 V off, where 0.25 was allowed and predicting no change gives 0.44. That supports a large change's direction, and not its size. The other quantities are unchecked. No measured shift was compared for Yb.", "limits": "There is no silicon channel, gate metal or fixed charge, and the layer was put at the interface by hand. The potentials have no explicit long-range electrostatics. PET-MAD's energies favour large dipoles more than r²SCAN's do, so it probably exaggerates differences between layers. The slab's free faces can set its gap. The melt's height is fixed by an assumed volume for each oxide, which the added thickness mostly repeats.", "note": "This is one small glass. Its step scatters from glass to glass by 0.6 to 1.2 V, depending on the layer, so only the mean of many is a prediction. A state's shares are of its weight inside VASP's PAW spheres, and another division would give other shares.", "zero_of_the_shifts": "The blank only adds HfO₂ to HfO₂, which should shift nothing, yet its vacuum step lies 0.26 ± 0.05 V from that of the stack with no layer, for an unknown cause. So the zero of these shifts is unsure by about that much, and those from the blank were mostly more negative than the measured ones.", "threshold_shift_of_all_cells_V": {"mean": -0.272, "standard_error": 0.088, "cells": 127, "mean_from_the_stack_with_no_layer": -0.004}, "r2SCAN": {"vacuum_step_hafnia_less_silica_eV": -1.925, "slab_gap_eV": 3.626, "highest_filled_state_shares": {"O": 0.91, "Si": 0.01, "Hf": 0.06, "Yb": 0.03}, "lowest_empty_state_shares": {"O": 0.15, "Si": 0.0, "Hf": 0.85, "Yb": 0.0}, "threshold_shift_V": 0.245, "largest_force_left_eV_per_angstrom": 0.12, "dopants": {"Yb": {"effective_coordination_number": 5.24, "oxygen_bond_angstrom": 2.215, "share_of_its_oxygens_on_Si": 0.58, "share_of_its_oxygens_on_Hf": 0.48}}, "Si_O_Si_bridges": 38, "oxygens_on_one_Si": 21, "O_O_bonds": 0}, "structure_from_the_learned_potentials": {"cell_angstrom": [10.5, 10.5, 29.0], "elements": "O O Si O O Si O Si Si O O O Si O O O O O O O O O O Si O O O O O Si Si O Si Si O O O O Si O O O O Si Si O Si Si Si O O Si Si O Si O O O Si O O O Si O Si O O Si O O O Si O O Hf O O O Hf O Hf O O O O O O Hf O O Hf O O O O O Hf O Hf O Hf O Hf O Hf Hf O Hf Hf Hf O Hf O O Hf O O Hf O Hf O Hf O O O O O O O O Hf Hf O Hf O O O O Hf O Hf O O O Yb Yb Yb O O O O Yb Yb O O Yb Yb O O O O Yb O O", "tags": "10111001000001111011110001100110010111100010001010000010110100100001101012122121121112211211112112221122221222212121212211221221111211122221121211111111111111111111", "positions_angstrom": [[2.792, 5.256, 11.728], [4.267, 9.809, 8.891], [4.533, 9.906, 13.495], [9.645, 3.425, 13.924], [0.685, 3.814, 11.703], [1.011, 0.326, 6.844], [6.202, 9.382, 6.97], [5.865, 1.927, 12.76], [4.406, 6.244, 7.312], [1.91, 1.123, 5.742], [3.037, 5.492, 7.703], [6.726, 3.792, 5.283], [10.164, 8.204, 6.731], [0.978, 6.253, 10.278], [6.916, 1.438, 13.899], [3.021, 9.394, 13.032], [8.672, 3.28, 11.568], [7.624, 4.59, 7.701], [2.416, 8.596, 10.273], [8.2, 7.517, 16.371], [4.541, 0.931, 12.821], [2.506, 0.672, 10.616], [8.337, 10.475, 7.961], [10.288, 6.881, 9.272], [7.386, 8.302, 9.009], [1.921, 3.942, 9.448], [8.261, 9.55, 11.284], [5.408, 3.419, 7.564], [9.9, 5.67, 8.266], [6.061, 7.52, 12.8], [8.53, 7.732, 14.785], [10.489, 1.35, 7.549], [3.357, 1.663, 6.269], [1.574, 4.784, 10.765], [8.288, 2.269, 6.629], [2.545, 2.89, 14.034], [1.962, 6.918, 14.153], [4.663, 6.73, 12.945], [7.921, 8.176, 10.549], [9.252, 4.658, 5.779], [2.946, 2.609, 7.55], [0.332, 9.541, 6.118], [6.873, 7.267, 11.44], [2.288, 4.052, 7.878], [7.985, 3.82, 6.311], [8.599, 2.178, 9.265], [7.66, 2.71, 10.486], [4.647, 9.438, 7.35], [2.723, 10.001, 9.512], [0.233, 6.815, 6.096], [1.908, 10.267, 8.068], [6.268, 4.406, 8.554], [8.918, 1.454, 7.867], [4.84, 5.424, 5.946], [9.608, 4.635, 19.046], [10.433, 8.205, 8.345], [0.713, 7.605, 16.344], [6.59, 3.829, 10.001], [7.622, 9.087, 7.624], [9.208, 7.194, 10.416], [4.16, 0.255, 6.497], [5.475, 5.844, 8.521], [10.003, 3.002, 12.461], [4.175, 7.852, 7.103], [10.364, 5.351, 6.734], [8.543, 8.26, 6.571], [1.026, 4.237, 6.877], [0.695, 6.467, 15.124], [0.731, 4.959, 15.654], [4.233, 2.712, 5.353], [6.692, 1.682, 11.345], [5.255, 3.833, 5.968], [9.74, 6.734, 14.352], [6.792, 0.87, 23.657], [9.797, 1.086, 17.85], [6.795, 4.37, 23.667], [1.54, 0.868, 23.658], [1.042, 2.076, 17.526], [2.836, 9.611, 23.288], [5.913, 6.07, 18.038], [7.146, 6.224, 19.646], [9.562, 2.618, 21.898], [8.749, 9.214, 14.293], [3.303, 2.82, 17.958], [2.944, 0.781, 19.61], [9.233, 7.87, 23.71], [6.84, 6.117, 21.705], [6.166, 6.194, 16.019], [5.739, 4.392, 20.042], [6.836, 9.62, 21.7], [1.902, 6.124, 19.632], [0.428, 0.951, 19.964], [5.713, 7.819, 20.046], [4.59, 7.488, 16.297], [6.841, 2.627, 21.703], [8.291, 4.444, 20.151], [4.425, 4.402, 18.479], [1.588, 6.114, 21.705], [2.838, 2.614, 23.291], [6.792, 7.871, 23.659], [6.989, 9.688, 19.618], [8.165, 0.84, 19.131], [8.088, 9.617, 23.284], [4.308, 9.613, 21.898], [0.174, 0.868, 22.184], [8.089, 2.616, 23.288], [3.331, 6.073, 18.173], [8.089, 6.117, 23.29], [2.837, 6.112, 23.293], [0.174, 7.867, 22.184], [3.982, 7.864, 23.715], [2.486, 2.072, 15.861], [3.986, 4.362, 23.717], [5.369, 3.382, 13.248], [5.422, 7.864, 22.188], [0.403, 7.809, 19.886], [4.311, 6.115, 21.905], [1.647, 9.627, 19.437], [1.54, 7.864, 23.66], [0.177, 4.368, 22.188], [0.374, 5.734, 18.34], [1.868, 2.498, 19.513], [9.233, 0.865, 23.709], [9.56, 9.618, 21.892], [8.944, 1.633, 16.212], [3.981, 0.859, 23.711], [1.591, 2.624, 21.704], [5.802, 1.001, 20.043], [2.951, 4.307, 19.922], [5.712, 9.57, 18.131], [4.384, 7.924, 18.281], [5.428, 4.367, 22.192], [2.993, 9.43, 17.699], [7.22, 2.676, 19.583], [1.909, 0.392, 15.082], [4.313, 2.617, 21.904], [1.587, 9.615, 21.701], [9.236, 4.365, 23.711], [5.422, 0.865, 22.185], [8.189, 8.094, 19.266], [9.829, 7.578, 17.968], [1.544, 4.367, 23.666], [0.015, 9.632, 18.029], [9.561, 6.117, 21.901], [6.15, 2.858, 15.559], [4.554, 0.912, 18.141], [3.71, 4.696, 13.675], [5.771, 9.125, 12.79], [10.388, 1.381, 12.494], [0.362, 4.181, 20.081], [2.908, 7.965, 19.772], [2.655, 7.468, 11.976], [2.114, 1.02, 12.646], [7.011, 7.134, 14.157], [4.814, 4.709, 15.667], [9.42, 3.774, 15.903], [2.712, 8.873, 15.553], [8.631, 5.828, 18.3], [6.039, 2.83, 17.949], [4.401, 1.67, 16.042], [4.565, 9.749, 15.05], [8.517, 0.227, 12.964], [7.443, 4.574, 15.821], [9.206, 3.235, 18.247]]}, "structure_after_r2SCAN": {"cell_angstrom": [10.5, 10.5, 29.0], "elements": "O O Si O O Si O Si Si O O O Si O O O O O O O O O O Si O O O O O Si Si O Si Si O O O O Si O O O O Si Si O Si Si Si O O Si Si O Si O O O Si O O O Si O Si O O Si O O O Si O O Hf O O O Hf O Hf O O O O O O Hf O O Hf O O O O O Hf O Hf O Hf O Hf O Hf Hf O Hf Hf Hf O Hf O O Hf O O Hf O Hf O Hf O O O O O O O O Hf Hf O Hf O O O O Hf O Hf O O O Yb Yb Yb O O O O Yb Yb O O Yb Yb O O O O Yb O O", "tags": "10111001000001111011110001100110010111100010001010000010110100100001101012122121121112211211112112221122221222212121212211221221111211122221121211111111111111111111", "positions_angstrom": [[2.856, 5.254, 11.611], [4.267, 9.809, 8.891], [4.526, 9.928, 13.297], [9.737, 3.211, 13.891], [0.582, 4.005, 11.665], [1.011, 0.326, 6.844], [6.202, 9.382, 6.97], [5.864, 1.872, 12.594], [4.406, 6.244, 7.312], [1.91, 1.123, 5.742], [3.037, 5.492, 7.703], [6.726, 3.792, 5.283], [10.164, 8.204, 6.731], [1.036, 6.306, 10.227], [6.89, 1.325, 13.721], [3.013, 9.393, 12.874], [8.61, 3.271, 11.595], [7.624, 4.59, 7.701], [2.36, 8.634, 10.211], [8.267, 7.783, 16.171], [4.522, 0.927, 12.597], [2.537, 0.737, 10.507], [8.337, 10.475, 7.961], [10.288, 6.881, 9.272], [7.386, 8.302, 9.009], [1.89, 3.922, 9.436], [8.264, 9.503, 11.239], [5.408, 3.419, 7.564], [9.9, 5.67, 8.266], [6.074, 7.515, 12.671], [8.578, 7.832, 14.588], [10.489, 1.35, 7.549], [3.357, 1.663, 6.269], [1.578, 4.825, 10.714], [8.288, 2.269, 6.629], [2.526, 2.919, 13.705], [1.869, 7.066, 13.86], [4.754, 6.638, 12.973], [7.93, 8.13, 10.515], [9.252, 4.658, 5.779], [2.946, 2.609, 7.55], [0.332, 9.541, 6.118], [6.856, 7.187, 11.324], [2.288, 4.052, 7.878], [7.985, 3.82, 6.311], [8.599, 2.178, 9.265], [7.651, 2.719, 10.45], [4.647, 9.438, 7.35], [2.726, 10.024, 9.473], [0.233, 6.815, 6.096], [1.908, 10.267, 8.068], [6.268, 4.406, 8.554], [8.918, 1.454, 7.867], [4.84, 5.424, 5.946], [9.522, 4.766, 18.702], [10.433, 8.205, 8.345], [0.724, 7.678, 16.078], [6.592, 3.859, 10.007], [7.622, 9.087, 7.624], [9.224, 7.158, 10.428], [4.16, 0.255, 6.497], [5.475, 5.844, 8.521], [10.022, 3.014, 12.362], [4.175, 7.852, 7.103], [10.364, 5.351, 6.734], [8.543, 8.26, 6.571], [1.026, 4.237, 6.877], [0.697, 6.529, 14.876], [0.81, 5.012, 15.371], [4.233, 2.712, 5.353], [6.695, 1.618, 11.194], [5.255, 3.833, 5.968], [9.672, 6.674, 14.204], [6.734, 0.99, 23.202], [9.66, 1.199, 17.479], [6.737, 4.49, 23.212], [1.483, 0.988, 23.203], [0.851, 2.255, 17.069], [2.779, 9.731, 22.834], [5.852, 6.204, 17.616], [7.073, 6.335, 19.217], [9.504, 2.738, 21.443], [8.971, 9.264, 14.044], [3.182, 2.901, 17.532], [2.832, 0.916, 19.187], [9.176, 7.99, 23.255], [6.782, 6.237, 21.251], [5.987, 6.216, 15.629], [5.67, 4.514, 19.578], [6.779, 9.74, 21.245], [1.874, 6.236, 19.208], [0.329, 1.094, 19.513], [5.642, 7.929, 19.618], [4.47, 7.552, 15.911], [6.783, 2.746, 21.249], [8.224, 4.596, 19.805], [4.358, 4.486, 17.974], [1.531, 6.234, 21.251], [2.781, 2.734, 22.837], [6.735, 7.991, 23.204], [6.93, 9.791, 19.194], [8.099, 0.942, 18.793], [8.03, 9.737, 22.829], [4.251, 9.733, 21.443], [0.117, 0.988, 21.729], [8.031, 2.736, 22.833], [3.286, 6.19, 17.778], [8.031, 6.237, 22.836], [2.78, 6.232, 22.838], [0.116, 7.987, 21.73], [3.924, 7.984, 23.261], [2.443, 2.195, 15.548], [3.929, 4.482, 23.263], [5.441, 3.351, 13.06], [5.365, 7.984, 21.733], [0.363, 7.962, 19.501], [4.254, 6.234, 21.45], [1.588, 9.748, 19.017], [1.483, 7.984, 23.206], [0.12, 4.487, 21.733], [0.279, 5.86, 18.004], [1.768, 2.631, 19.071], [9.176, 0.984, 23.254], [9.502, 9.738, 21.438], [8.484, 1.846, 16.036], [3.924, 0.979, 23.256], [1.534, 2.744, 21.25], [5.726, 1.081, 19.618], [2.877, 4.411, 19.445], [5.668, 9.657, 17.708], [4.331, 8.026, 17.882], [5.37, 4.486, 21.737], [2.954, 9.57, 17.334], [7.161, 2.796, 19.19], [1.868, 0.499, 14.789], [4.256, 2.737, 21.45], [1.529, 9.735, 21.247], [9.179, 4.485, 23.257], [5.365, 0.984, 21.731], [8.13, 8.178, 18.936], [9.763, 7.719, 17.636], [1.486, 4.487, 23.211], [-0.075, 9.772, 17.633], [9.504, 6.237, 21.447], [6.343, 2.733, 15.403], [4.46, 0.959, 17.742], [3.806, 4.611, 13.471], [5.694, 9.087, 12.557], [10.445, 1.424, 12.208], [0.301, 4.268, 19.673], [2.846, 8.082, 19.344], [2.678, 7.461, 11.838], [2.111, 1.037, 12.497], [7.061, 7.281, 14.003], [4.68, 4.698, 15.575], [9.379, 4.0, 15.703], [2.64, 8.953, 15.22], [8.546, 5.899, 17.868], [5.958, 2.887, 17.596], [4.365, 1.779, 15.68], [4.552, 9.838, 14.853], [8.585, 0.297, 12.782], [7.356, 4.674, 15.434], [9.101, 3.34, 17.946]]}, "run_times": ["melt and quench of 2 cells with the learned potential PET-MAD, 64 runs (164 atoms): 2,050 to 5,884 s each on 4 vCPUs (AMD EPYC, Intel Xeon).", "r²SCAN relaxation in VASP, 128 runs (164 atoms): 921 to 14,231 s each on 16 vCPUs (AMD EPYC, Intel Xeon).", "HSE06 single point in VASP, 4 runs (164 atoms): 1,206 to 1,840 s each on 16 vCPUs (AMD EPYC)."]}